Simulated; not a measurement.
{"formula": "(Br5)(AsF6)", "space_group": "C2/c", "property": "Bader charges", "method": {"name": "r²SCAN+rVV10, with Bader's analysis of the density", "program": "our DFT code", "known_error": "In our tests on over 100 crystals, our DFT code's and VASP's mean charges of an element differed by 0.01 e in the median, and by about 0.3 e at most, in perchlorates, where our DFT code's match a calculation with all the electrons."}, "notes": ["Sites are numbered by element in the order of the structure's list, and are given only where an element's atoms differ by 0.05 e or more.", "A Bader charge is not an oxidation state: in a salt it's usually smaller, and in an alloy it also counts how the atoms share the space.", "Our own script averages the atoms' charges, and gives any maximum of the density on a bond between two like atoms of a non-metal or metalloid to those atoms."], "caution": "The crystal's structure or ground state is in some doubt; see the notes after the results.", "structure": {"cell": {"a": 12.84, "b": 8.815, "c": 10.636, "beta": 100.87}, "sites": [["As", "4e", 0, 0.3588, 0.25], ["Br", "4a", 0, 0, 0], ["Br", "8f", 0.0756, 0.2418, 0.924], ["Br", "8f", 0.1981, 0.1511, 0.8122], ["F", "8f", 0.0376, 0.3625, 0.4174], ["F", "8f", 0.0939, 0.2206, 0.2416], ["F", "8f", 0.0947, 0.502, 0.7403]], "relaxed_in": "r²SCAN+rVV10", "starting_structure": "a calculated one from the Open Quantum Materials Database"}, "values": {"mean_charges_e": {"As": 3.26, "Br": 0.19, "F": -0.7}, "charges_of_unlike_sites_e": {"Br1": 0.1, "Br2": 0.3, "Br3": 0.11}, "mean_basin_volumes_Å3": {"As": 5.0, "Br": 31.6, "F": 15.4}}, "ground_state": {"method": "r²SCAN+rVV10", "program": "our DFT code", "energy_above_hull_meV_per_atom": 30, "magnetic_order": "none"}, "notes_on_the_results": {"notes": ["The basins leave out 14% of the cell, where the density is under 0.001 electrons per bohr³.", "The remaining notes are on the crystal's structure and ground state.", "The crystal's relaxation moved far from the starting structure.", "The crystal lies 30 meV per atom above another structure of this formula, one built by analogy with a form of AsI₅F₆, in space group C2/c too but with its atoms arranged differently.", "In our tests on crystals of molecules, so narrow a gap in r²SCAN+rVV10 was typically 25 to 40% narrower than HSE06's, which may itself be too narrow."]}, "run_times": {"this_property": ["Our DFT code, r²SCAN+rVV10 single point with Bader charges (24 atoms, 72 k-points): 21 s on 16 vCPUs (AMD EPYC)."]}}